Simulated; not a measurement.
{"series": "Guests making the same hops into vacancies of amorphous W₆₄B₂₀N₁₆, in which only the guest changes", "guest": "Li", "host": "amorphous W₆₄B₂₀N₁₆", "what": "One Li atom on a site of W, hopping into a vacancy of that site's element beside it. A real glass needn't diffuse by vacancies, which can close up, above all when it's warm.", "method": "Plane-wave PAW DFT in our DFT code, in neutral cells at the host's own lattice, with a Gaussian smearing of 0.1 eV and no vibrational terms. r²SCAN relaxed the atoms to about 0.025 eV/Å, and ran climbing-image elastic bands to 0.06, at the one k-point (¼, ¼, ¼) and without the program's default test that a top has only one unstable direction. Its energies are single points with a search for lower electronic states, on a shifted 2×2×2 mesh, with a smooth cutoff centred on 510 eV, and are extrapolated to no smearing. PBEsol and RPBE have the same structures, scaled to the host's volume in that functional, with no relaxation or search of their own, so a very low barrier can come out negative. They start from r²SCAN's state, or for a foreign guest from V to Ni afresh, with a moment on it.", "search": "The learned potential PET-MAD-S 1.6 tried 24 random vacancies, each with up to three of its nearest like atoms. 24 stayed open at both ends of a hop with a barrier, and each took its easiest such hop. r²SCAN ran 12 of them for the host's own atom, and these are among those that it confirmed. So they aren't a fair sample of all its sites, and probably favour that atom over a guest. A guest starts from that atom's band. The potential also relaxed three bowed paths for it, and r²SCAN ran the lowest that went another way, if that was about as low. Other neighbours' hops, and the vacancy's way back round the guest, weren't tried.", "definitions": "The substitution energy is that of exchanging a host atom for the guest, with both elements as reservoirs. It and the binding count from any lower state to which the host relaxed once its atom was put back (host_settled_by_eV). A vacancy's formation energy is against its own element too. The binding is positive where the guest makes the vacancy cheaper to form. The barrier is the path's top over its start. The activation over the host's own atom is the guest's barrier, less that atom's on the same hop and less the binding. An element's reference is its crystal, relaxed in each functional: body-centred cubic Li; body-centred cubic W. A rate is (kT/h) exp(−barrier/kT), with that prefactor assumed, for a guest that is already at the start. It ignores the hop back, and so is no rate of diffusion. Neighbours lie within 0.45 Å of the sum of the two covalent radii. Charges and volumes are Bader's, and are null where the program warned of unstable basins at or beside the guest, and for Be, whose charges proved erratic. Moments are Hirshfeld's, and in a host that is otherwise no magnet a small one on the cell alone may be an artefact. atoms_near lists those within 3.6 Å of the guest, by their x, y and z from it in Å. band is at the one k-point, and gives each image's distance of the guest from its start in Å, and its energy in eV. Of the other bands, an unfinished one was usually stopped as too high, so its top is no saddle, and one to no well ends under 0.05 eV below its top. band's_warnings are the program's own codes. estimated_change_at_a_relaxed_volume_eV comes from the pressures and the bulk modulus, and isn't included in any value.", "lab_check": "This sort of host hasn't been checked. In metallic glasses, changes between guests in the main method's mean activation over the host's own atom missed those in measured activation energies of diffusion by 105% of their size.", "known_errors": "Sites differ, and one guest's barriers in one host scatter by a median 60% of their mean. A missed path leaves a barrier too high. Twice as many bowed paths from another seed moved 48 barriers by a mean of 0.000 eV (0.0% of their mean size). Going from the one k-point to the mesh moved 1309 barriers of voids and vacancies by a mean of 0.05 eV (5% of their mean size), and a 3×3×3 mesh then moved 16 voids' barriers by a mean of 0.02 eV (1% of their mean size). VASP's r²SCAN, on the same structures, differed from 23 barriers by a mean of 0.005 eV (0.5% of their mean size). The test of a top's order left 13 voids' barriers unchanged, 12 of them in metallic glasses. Three more, in trial cells of nitrides, gave no comparison, as the repeat found a lower start. No larger cell was tried.", "the_host": {"cells": "3 periodic cells with no surface, chosen from four or five for a low energy and no strong Bragg peak, though so small a cell can be partly ordered or demixed. Learned potentials quenched them from the melt (NEP89, under 1 GPa, at about 10 and 200 K/ps; PET-MAD-S 1.6 at about 400 K/ps), with springs to keep hot anions from pairing. The learned PET-MAD-S 1.6 annealed each briefly and kept whichever of 630 or more local disturbances, swaps of unlike atoms among them, lowered it, and r²SCAN relaxed it to about zero stress. Such a glass can still settle further, and a deposited film can be more porous, less pure or crystalline.", "atoms_in_a_cell": {"B": 22, "N": 18, "W": 70}, "in_r²SCAN_without_spin": {"density_g_cm3": 16.06, "one_cell's_rough_bulk_modulus_GPa": 290, "states_at_the_Fermi_level_per_eV_and_atom": 0.43, "mean_Bader_charges_e": {"B": -0.95, "N": -1.54, "W": 0.7}}}, "over_the_hops": {"on_W_sites": {"substitution_energy_eV": {"count": 4, "mean": {"r²SCAN": 0.4, "PBEsol": 0.57, "RPBE": 0.42}, "r²SCAN's_range": [-0.02, 1.06], "r²SCAN's_standard_error": 0.24, "methods'_agreement_beyond_0.05_eV": {"on_each_member's_sign": {"agree": 3, "disagree": 0, "too_close_to_tell": 1}, "on_each_pair's_order": {"agree": 6, "disagree": 0}}}, "binding_to_the_vacancy_eV": {"count": 2, "mean": {"r²SCAN": 0.38, "PBEsol": 0.34, "RPBE": 0.39}, "r²SCAN's_range": [0.23, 0.53], "r²SCAN's_standard_error": 0.15, "methods'_agreement_beyond_0.05_eV": {"on_each_member's_sign": {"agree": 2, "disagree": 0}, "on_each_pair's_order": {"agree": 1, "disagree": 0}}}, "barrier_eV": {"count": 2, "mean": {"r²SCAN": 0.27, "PBEsol": 0.23, "RPBE": 0.23}, "r²SCAN's_range": [0.2, 0.34], "r²SCAN's_standard_error": 0.07, "methods'_agreement_beyond_0.05_eV": {"on_each_member's_sign": {"agree": 2, "disagree": 0}, "on_each_pair's_order": {"agree": 1, "disagree": 0}}}, "activation_over_the_host's_own_atom_eV": {"count": 2, "mean": {"r²SCAN": -0.99, "PBEsol": -0.83, "RPBE": -0.87}, "r²SCAN's_range": [-1.33, -0.65], "r²SCAN's_standard_error": 0.34, "methods'_agreement_beyond_0.05_eV": {"on_each_member's_sign": {"agree": 2, "disagree": 0}, "on_each_pair's_order": {"agree": 1, "disagree": 0}}}}}, "hops": [{"hop": 1, "cell": 2, "between_sites_of": "W", "barrier_eV": {"r²SCAN": 0.2, "PBEsol": 0.17, "RPBE": 0.18}, "end_over_start_eV": {"r²SCAN": -0.05, "PBEsol": -0.07, "RPBE": -0.06}, "substitution_energy_eV": {"r²SCAN": -0.02, "PBEsol": 0.21, "RPBE": 0.04}, "binding_to_the_vacancy_eV": {"r²SCAN": 0.53, "PBEsol": 0.45, "RPBE": 0.53}, "activation_over_the_host's_own_atom_eV": {"r²SCAN": -1.33, "PBEsol": -0.99, "RPBE": -1.12}, "barrier_of_the_host's_own_atom_eV": {"r²SCAN": 1.01, "PBEsol": 0.71, "RPBE": 0.78}, "vacancy's_formation_energy_with_no_guest_eV": {"r²SCAN": 1.49, "PBEsol": 1.82, "RPBE": 1.51}, "log10_of_the_hop's_rate_per_s": {"100 °C": {"r²SCAN": 10.1, "PBEsol": 10.6, "RPBE": 10.5, "spread": 0.5}, "400 °C": {"r²SCAN": 11.6, "PBEsol": 11.9, "RPBE": 11.8, "spread": 0.3}}, "in_r²SCAN": {"with_no_vacancy": {"distance_from_the_site_Å": 0.1, "neighbours": {"B": {"count": 2, "shortest_Å": 2.18, "mean_Å": 2.24}, "N": {"count": 1, "shortest_Å": 1.96, "mean_Å": 1.96}, "W": {"count": 8, "shortest_Å": 2.65, "mean_Å": 2.86}}, "charge_e": 0.84, "volume_Å³": 2.8, "moment_μB": 0.0}, "at_the_start": {"neighbours": {"B": {"count": 2, "shortest_Å": 2.3, "mean_Å": 2.32}, "N": {"count": 2, "shortest_Å": 2.29, "mean_Å": 2.3}, "W": {"count": 8, "shortest_Å": 2.65, "mean_Å": 2.94}}, "charge_e": 0.86, "volume_Å³": 3.1, "moment_μB": 0.0, "atoms_near": "N 2.06 -0.85 -0.53; B -0.15 2.24 -0.50; N -0.90 -0.70 -2.01; B -1.63 0.17 1.65; W 1.24 -0.37 -2.31; N 0.47 -2.68 0.21; W -0.46 2.24 1.64; W -1.19 -2.27 1.35; W 1.84 -1.73 1.42; W -0.76 1.47 -2.48; W 0.22 -0.05 3.01; W -2.48 -1.65 -0.98; W -2.51 1.93 0.15; B 2.50 0.14 2.36; B 2.70 2.07 -1.04"}, "at_the_top": {"neighbours": {"B": {"count": 2, "shortest_Å": 2.23, "mean_Å": 2.36}, "N": {"count": 1, "shortest_Å": 2.08, "mean_Å": 2.08}, "W": {"count": 6, "shortest_Å": 2.67, "mean_Å": 2.87}}, "charge_e": 0.86, "volume_Å³": 3.2, "moment_μB": 0.0, "atoms_near": "N 1.63 -1.08 -0.70; B -0.61 2.03 -0.70; B -2.04 -0.04 1.43; W 0.78 -0.63 -2.47; W -0.91 2.04 1.46; W 1.43 -1.99 1.24; N -1.40 -0.96 -2.26; W -0.22 -0.27 2.82; N 0.07 -2.94 0.00; B 2.05 -0.10 2.17; W -1.59 -2.48 1.13; W -1.20 1.20 -2.67; B 2.25 1.85 -1.26; W -2.94 1.69 -0.07; W 3.32 -0.01 -1.26; W 1.12 3.39 0.03"}, "moving_most_across_the_top": "the guest", "at_the_end": {"neighbours": {"B": {"count": 3, "shortest_Å": 2.33, "mean_Å": 2.36}, "N": {"count": 1, "shortest_Å": 1.98, "mean_Å": 1.98}, "W": {"count": 8, "shortest_Å": 2.72, "mean_Å": 2.86}}, "charge_e": 0.85, "volume_Å³": 2.9, "moment_μB": 0.0}, "jump_Å": 1.62, "neighbours_left_behind": 6, "other_atoms_that_moved_over_1_Å": [], "band": [[0.0, 0.0], [0.0, 0.13], [0.3, 0.13], [0.5, 0.14], [0.8, 0.13], [1.3, -0.04], [1.6, -0.13]], "moved_with_spin": false, "rise_in_the_cell's_pressure_from_start_to_top_GPa": -0.04, "estimated_change_at_a_relaxed_volume_eV": {"barrier": 0.0}}}, {"hop": 2, "cell": 2, "between_sites_of": "W", "no_barrier": "The guest hardly rests at its start, as its path rises by under 0.05 eV, on the band or in the single points.", "no_binding": "The pair falls from its start with hardly any barrier, so that is no resting place.", "substitution_energy_eV": {"r²SCAN": 0.4, "PBEsol": 0.55, "RPBE": 0.38}, "barrier_of_the_host's_own_atom_eV": {"r²SCAN": 1.18, "PBEsol": 1.02, "RPBE": 1.04}, "vacancy's_formation_energy_with_no_guest_eV": {"r²SCAN": 1.67, "PBEsol": 1.92, "RPBE": 1.61}, "in_r²SCAN": {"with_no_vacancy": {"distance_from_the_site_Å": 0.0, "neighbours": {"B": {"count": 2, "shortest_Å": 2.35, "mean_Å": 2.4}, "N": {"count": 1, "shortest_Å": 2.07, "mean_Å": 2.07}, "W": {"count": 11, "shortest_Å": 2.64, "mean_Å": 2.9}}, "charge_e": 0.84, "volume_Å³": 2.8, "moment_μB": 0.0}, "at_the_start": {"neighbours": {"B": {"count": 1, "shortest_Å": 2.38, "mean_Å": 2.38}, "N": {"count": 1, "shortest_Å": 1.97, "mean_Å": 1.97}, "W": {"count": 8, "shortest_Å": 2.67, "mean_Å": 2.91}}, "charge_e": 0.86, "volume_Å³": 3.1, "moment_μB": 0.0, "atoms_near": "N 1.26 -0.14 -1.50; B -0.38 -2.34 -0.15; B -2.66 -0.03 -0.20; W -1.77 1.28 1.55; B 0.17 1.05 2.51; W -1.86 -1.43 1.40; W 2.61 0.79 -0.33; W 0.05 -1.31 -2.52; B -0.94 2.80 -0.04; W 0.94 2.55 1.19; W 2.02 -2.04 -0.81; W 0.09 2.40 -1.96; W -2.19 -1.94 -1.36; W -2.10 0.52 -2.67"}}}, {"hop": 3, "cell": 3, "between_sites_of": "W", "barrier_eV": {"r²SCAN": 0.34, "PBEsol": 0.29, "RPBE": 0.28}, "end_over_start_eV": {"r²SCAN": 0.21, "PBEsol": 0.14, "RPBE": 0.13}, "substitution_energy_eV": {"r²SCAN": 0.16, "PBEsol": 0.41, "RPBE": 0.19}, "binding_to_the_vacancy_eV": {"r²SCAN": 0.23, "PBEsol": 0.23, "RPBE": 0.25}, "activation_over_the_host's_own_atom_eV": {"r²SCAN": -0.65, "PBEsol": -0.68, "RPBE": -0.62}, "barrier_of_the_host's_own_atom_eV": {"r²SCAN": 0.77, "PBEsol": 0.74, "RPBE": 0.65}, "vacancy's_formation_energy_with_no_guest_eV": {"r²SCAN": 1.85, "PBEsol": 2.05, "RPBE": 1.83}, "log10_of_the_hop's_rate_per_s": {"100 °C": {"r²SCAN": 8.3, "PBEsol": 8.9, "RPBE": 9.2, "spread": 0.9}, "400 °C": {"r²SCAN": 10.6, "PBEsol": 10.9, "RPBE": 11.1, "spread": 0.5}}, "in_r²SCAN": {"with_no_vacancy": {"distance_from_the_site_Å": 0.1, "neighbours": {"N": {"count": 2, "shortest_Å": 2.02, "mean_Å": 2.03}, "W": {"count": 9, "shortest_Å": 2.74, "mean_Å": 2.87}}, "charge_e": 0.85, "volume_Å³": 2.9, "moment_μB": 0.0}, "at_the_start": {"neighbours": {"N": {"count": 2, "shortest_Å": 2.01, "mean_Å": 2.1}, "W": {"count": 9, "shortest_Å": 2.71, "mean_Å": 2.94}}, "charge_e": 0.85, "volume_Å³": 3.1, "moment_μB": 0.0, "atoms_near": "N -0.82 1.73 -0.62; N 1.51 0.68 -1.44; W -0.38 -2.67 0.24; W 0.47 2.47 1.14; B 1.23 -2.20 -1.25; W 2.70 0.81 0.35; W 2.01 -1.82 0.98; W 0.59 -0.67 -2.75; W -2.29 0.62 -1.76; W -2.18 2.03 0.80; W 0.13 1.94 -2.45; W -0.36 -1.63 2.74; W -0.58 0.97 3.16; W -2.79 -1.97 -0.69; N 3.40 -0.95 -0.22"}, "at_the_top": {"neighbours": {"W": {"count": 9, "shortest_Å": 2.57, "mean_Å": 2.86}}, "charge_e": 0.84, "volume_Å³": 3.2, "moment_μB": 0.0, "atoms_near": "N 0.54 1.95 -1.40; W -0.88 2.41 -0.04; W 0.99 -2.37 -0.58; W 1.05 -1.41 2.00; W -1.47 -1.75 -1.54; W 0.76 1.22 2.39; W -0.91 0.85 -2.55; W -2.91 0.61 -0.58; B -2.78 -1.53 0.32; W 1.77 2.69 0.31; W -1.93 1.48 2.18; W -1.52 -1.09 2.89; W -1.29 -3.21 0.98"}, "moving_most_across_the_top": "the guest", "at_the_end": {"neighbours": {"B": {"count": 1, "shortest_Å": 2.48, "mean_Å": 2.48}, "W": {"count": 10, "shortest_Å": 2.59, "mean_Å": 2.8}}, "charge_e": 0.82, "volume_Å³": 2.9, "moment_μB": 0.0}, "jump_Å": 2.4, "neighbours_left_behind": 7, "other_atoms_that_moved_over_1_Å": [], "band": [[0.0, 0.0], [0.3, 0.04], [0.6, 0.13], [0.9, 0.24], [1.3, 0.33], [1.6, 0.36], [2.0, 0.31], [2.4, 0.25]], "moved_with_spin": false, "rise_in_the_cell's_pressure_from_start_to_top_GPa": 0.0, "estimated_change_at_a_relaxed_volume_eV": {"barrier": 0.0}}}, {"hop": 4, "cell": 3, "between_sites_of": "W", "no_barrier": "The guest hardly rests at its start, as its path rises by under 0.05 eV, on the band or in the single points.", "no_binding": "The pair falls from its start with hardly any barrier, so that is no resting place.", "substitution_energy_eV": {"r²SCAN": 1.06, "PBEsol": 1.1, "RPBE": 1.08}, "barrier_of_the_host's_own_atom_eV": {"r²SCAN": 0.58, "PBEsol": 0.49, "RPBE": 0.55}, "vacancy's_formation_energy_with_no_guest_eV": {"r²SCAN": 2.36, "PBEsol": 2.52, "RPBE": 2.25}, "in_r²SCAN": {"with_no_vacancy": {"distance_from_the_site_Å": 0.0, "neighbours": {"B": {"count": 4, "shortest_Å": 2.06, "mean_Å": 2.16}, "W": {"count": 9, "shortest_Å": 2.62, "mean_Å": 2.89}}, "charge_e": 0.81, "volume_Å³": 2.6, "moment_μB": 0.0}, "at_the_start": {"neighbours": {"B": {"count": 4, "shortest_Å": 2.17, "mean_Å": 2.32}, "W": {"count": 6, "shortest_Å": 2.65, "mean_Å": 2.9}}, "charge_e": 0.84, "volume_Å³": 3.0, "moment_μB": 0.0, "atoms_near": "B -1.88 -0.90 -0.60; B 0.21 0.09 2.26; B 1.83 -0.51 1.31; B 0.74 2.40 -0.32; W 2.38 0.64 -0.96; W 0.56 -1.50 -2.20; W -1.17 2.40 0.87; W 1.79 1.82 1.47; B 0.06 -2.86 0.69; W -1.63 -1.70 1.78; W 2.33 -2.38 -0.04; N -2.84 1.32 1.20; W -3.16 1.04 -0.78"}}}], "run_times": ["r²SCAN relaxations and elastic bands in our DFT code, for a hop into a vacancy, 4 runs (109 atoms): 33 to 39 s each on one H200.", "searches for lower electronic states, and single points in r²SCAN, PBEsol and RPBE, in our DFT code, 7 runs (109 to 110 atoms): 34 to 102 s each on one H200.", "a search for paths on the learned potential PET-MAD-S 1.6, 4 runs (109 atoms): 68 to 532 s each on 4 vCPUs (AMD EPYC, Intel Xeon).", "r²SCAN relaxations and elastic bands in our DFT code, for a hop into a vacancy, 4 runs (109 atoms): 29 to 34 s each on one H100.", "searches for lower electronic states, and single points in r²SCAN, PBEsol and RPBE, in our DFT code, 8 runs (109 to 110 atoms): 31 to 91 s each on one H100.", "r²SCAN relaxations in our DFT code, of a guest on the host's site, 4 runs (110 atoms): 142 to 164 s each on 8 vCPUs (AMD EPYC 9755).", "r²SCAN relaxation of an element's crystal in our DFT code, 2 runs (1 atoms): 8 to 9 s each on 8 vCPUs (AMD EPYC).", "PBEsol relaxation of an element's crystal in our DFT code, 2 runs (1 atoms): 7 s each on 8 vCPUs (AMD EPYC).", "RPBE relaxation of an element's crystal in our DFT code, 2 runs (1 atoms): 6 to 8 s each on 8 vCPUs (AMD EPYC)."]}